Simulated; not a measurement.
{"formula": "PdSeO3", "space_group": "P2_1/m", "property": "Seebeck coefficient against doping and temperature", "of": {"carriers": "holes"}, "method": {"name": "Boltzmann equation at a constant relaxation time, on HSE06's bands with spin–orbit coupling, as our own script fitted them to its levels and r²SCAN's", "program": "The DFT code and BoltzTraP2 26.3.1"}, "notes": ["BoltzTraP2 interpolated the bands from 263 k-points that symmetry leaves distinct, and misses further points near the edges by about 1 meV.", "Each mass is that of one parabolic band with as many holes and the same conductivity or Seebeck coefficient.", "The values without an axis are for grains of all orientations side by side. In so low a symmetry the axes are the conductivity's principal ones, which are found anew at each doping and temperature.", "While one sign of carrier conducts, the coefficient depends on how the relaxation time changes with energy, and not on its length. The second set of values has scattering in proportion to the density of states, which in doped crystals missed measurements by more, nearly always falling short, and sometimes had the wrong sign.", "Doping only moves the Fermi level in the static crystal's bands, which is crude at 10²¹ per cm³. Phonon drag and polarons are left out, and whether the crystal can be so doped or so heated isn't calculated.", "The remaining notes are on the crystal's structure and ground state.", "In our tests on compounds of Rh, Ir, Pd, Pt or Au with oxygen or a halogen, the gap in r²SCAN+rVV10 was typically 30 to 50% narrower than HSE06's, which may itself be too wide."], "caution": "Some of these results are doubtful; see the notes after them.", "values": {"net_doping_per_cm3": [1e+18, 1e+19, 1e+20, 1e+21], "seebeck_coefficient_microvolt_per_K": {"300 K": [616, 419, 228, 78], "600 K": [709, 511, 315, 137], "900 K": [760, 561, 364, 176]}, "seebeck_coefficient_with_scattering_by_density_of_states_microvolt_per_K": {"300 K": [557, 360, 174, 49], "600 K": [654, 456, 262, 99], "900 K": [711, 513, 317, 139]}, "seebeck_coefficient_by_axis_microvolt_per_K": {"best conducting": {"300 K": [622, 424, 234, 85], "600 K": [721, 523, 327, 150], "900 K": [774, 575, 378, 189]}, "second": {"300 K": [608, 410, 220, 71], "600 K": [692, 494, 298, 114], "900 K": [732, 534, 336, 142]}, "third": {"300 K": [604, 406, 213, 34], "600 K": [666, 467, 269, 71], "900 K": [698, 500, 302, 105]}}, "conductivity_over_relaxation_time_1e18_per_ohm_m_s": {"300 K": [0.013, 0.13, 1.3, 12], "600 K": [0.012, 0.12, 1.2, 11], "900 K": [0.011, 0.11, 1.1, 10]}, "conductivity_over_relaxation_time_by_axis_1e18_per_ohm_m_s": {"best conducting": {"300 K": [0.025, 0.25, 2.5, 24], "600 K": [0.024, 0.24, 2.4, 24], "900 K": [0.024, 0.24, 2.4, 23]}, "second": {"300 K": [0.01, 0.1, 0.98, 8.1], "600 K": [0.0084, 0.084, 0.82, 7.0], "900 K": [0.0069, 0.069, 0.68, 5.9]}, "third": {"300 K": [0.0043, 0.043, 0.42, 2.6], "600 K": [0.0032, 0.032, 0.3, 2.0], "900 K": [0.0023, 0.023, 0.22, 1.6]}}, "fermi_level_below_the_valence_band_top_eV": {"300 K": [-0.12, -0.06, 0.01, 0.12], "600 K": [-0.3, -0.18, -0.06, 0.11], "900 K": [-0.5, -0.32, -0.14, 0.07]}, "conductivity_mass_in_electron_masses": {"300 K": [2.1, 2.1, 2.2, 2.4], "600 K": [2.4, 2.4, 2.4, 2.6], "900 K": [2.6, 2.6, 2.6, 2.7]}, "seebeck_mass_in_electron_masses": {"300 K": [2.6, 2.6, 2.6, 2.7], "600 K": [2.7, 2.7, 2.7, 2.7], "900 K": [2.6, 2.6, 2.6, 2.6]}, "highest_power_factor_over_relaxation_time_1e10_W_per_m_K2_s": {"300 K": 8.3, "600 K": 21, "900 K": 32}, "doping_at_that_power_factor_per_cm3": {"300 K": 4e+20, "600 K": 9e+20, "900 K": 1e+21}, "seebeck_coefficient_at_that_power_factor_microvolt_per_K": {"300 K": 132, "600 K": 148, "900 K": 176}, "gap_of_these_bands_eV": 2.8}, "structure": {"cell": {"a": 3.87, "b": 6.385, "c": 6.112, "beta": 96.4}, "sites": [["Pd", "2a", 0, 0, 0], ["Se", "2e", 0.4376, 0.25, 0.6696], ["O", "2e", 0.2926, 0.25, 0.9411], ["O", "4f", 0.2966, 0.5395, 0.2901]], "relaxed_in": "r²SCAN+rVV10", "starting_structure": "a measured one from the Crystallography Open Database"}, "ground_state": {"method": "r²SCAN+rVV10", "program": "dft", "energy_above_hull_meV_per_atom": 5, "magnetic_order": "none"}, "notes_on_the_results": {"notes": ["The bands are r²SCAN's, corrected by a fit to HSE06's own levels at 44 k-points. Near the edges the fit misses a point that is left out of it by about 5 meV, on average.", "The bands have a gap of 2.80 eV, against a gap of 1.34 eV in r²SCAN with spin–orbit coupling.", "Within 0.3 eV of their top, the valence bands have maxima at the zone-boundary point k = (0.5, 0, 0) (one valley). Here k is in the reciprocal axes of the conventional cell. Valleys with a barrier of under 15 meV between them count as one.", "The highest power factor is sought among the dopings of 10¹⁷ to 10²¹ per cm³ that give the coefficient the carriers' own sign, and leave the Fermi level within 0.5 eV of the gap. At 900 K it is still rising at one of those limits."], "on_the_method": {"known_error": "In our only tests with gaps over 1 eV in r²SCAN, on three oxides and TiCoSb, whose gaps reach 2.2 eV, it fell short of all 14 measured coefficients, typically by a third."}}, "run_times": {"this_property": ["r²SCAN single point, 2 runs (10 atoms): 4 s (60 k-points) and 9 s (240 k-points) on 4 vCPUs (Intel Xeon 6975P-C).", "r²SCAN single point with band energies, 3 runs (10 atoms, 60 k-points): from 6 s (bands at 29 k-points) to 31 s (bands at 144 k-points) on 4 vCPUs (Intel Xeon), summing to 49 s.", "r²SCAN+SOC single point with band energies, 6 runs (10 atoms, 60 k-points): from 10 s (bands at 5 k-points) to 26 s (bands at 129 k-points) on 16 vCPUs (AMD EPYC), summing to 1.7 min.", "Gaussian-process model of a hybrid's correction to the bands, 3 runs: 1 s each on 4 vCPUs (Intel Xeon), summing to 3 s.", "HSE06+SOC single point with band energies, 2 runs (10 atoms, 36 k-points, light settings): 88 s (bands at 12 k-points) and 2.3 min (bands at 18 k-points) on 16 vCPUs (AMD EPYC).", "BoltzTraP2, band interpolation and Boltzmann transport (10 atoms, 6 bands, 263 irreducible k-points): 5 s on 4 vCPUs (Intel Xeon).", "BoltzTraP2, band interpolation and search for valleys (10 atoms, 6 bands, 263 irreducible k-points): 3 s on 4 vCPUs (AMD EPYC).", "Together these used 92 vCPU-minutes."]}}